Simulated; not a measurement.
{"formula": "Ti2ON2", "space_group": "P1", "property": "relaxed structure and formation energy", "method": {"name": "r²SCAN", "program": "dft", "known_error": "On compounds other than oxides and halides in our tests, it missed measured formation enthalpies by 0.06 eV per atom and volumes by 1.6% on average. Its competing phases and elements may have used any of our builds. Put on one zero, their energies agreed within 0.13 meV per atom in nine of ten, but about one magnetic run in fifty ended in another state."}, "notes": ["A learned potential took the relaxation's first steps, and DFT finished it. No distortion of lower symmetry was looked for, except any that an order of spins or orbitals brings, so the crystal may be unstable against one.", "The hull is built from a list of measured and predicted phases of these elements, in the same method. Most of those were relaxed by a learned potential and then loosely by DFT, which in a few left the potential's cell as it was.", "In our tests the cohesive energies of 22 transition metals missed by 0.4 eV per atom on average, and a compound carries its elements' errors in proportion.", "A label such as Ti1 counts that element's sites, in the structure's order.", "The formation energy is relative to ω-Ti (lower in r²SCAN than its usual form), O₂ molecules and N₂ molecules.", "The gap in r²SCAN is typically 20 to 30% too narrow, by our tests."], "values": {"formation_energy_eV_per_atom": -2.131, "energy_above_hull_meV_per_atom": 61, "cohesive_energy_eV_per_atom": 6.49, "band_gap_eV": 1.27, "gap_is_direct": true, "least_direct_gap_eV": 1.27, "density_g_per_cm3": 4.43, "volume_Å3_per_atom": 10.48, "magnetic_order": "none", "dimensions_of_bonding": 3, "is_polar": true, "nearest_neighbours_Å": {"Ti–N": 1.92, "Ti–O": 1.99}, "neighbours": {"Ti1, Ti2, Ti5, Ti9 and Ti10": "4 N at 1.92 to 2.11 Å and 2 O at 2.06 to 2.15 Å", "Ti3, Ti14 and Ti15": "5 N at 1.96 to 2.10 Å and 1 O at 2.07 to 2.13 Å", "Ti4, Ti6 and Ti16": "3 N at 1.93 to 2.08 Å and 3 O at 1.99 to 2.14 Å", "Ti7 and Ti12": "2 O at 2.00 to 2.03 Å and 4 N at 2.00 to 2.07 Å", "Ti8, Ti11 and Ti13": "4 N at 1.95 to 2.14 Å and 2 O at 2.03 to 2.13 Å", "O1, O2, O3, O4, O5, O6, O7 and O8": "4 Ti at 1.99 to 2.15 Å", "N1, N2, N4, N6, N7, N8, N9, N10, N11, N12, N13, N14, N15 and N16": "4 Ti at 1.92 to 2.14 Å", "N3 and N5": "4 Ti at 1.99 to 2.10 Å"}, "shortest_distances_of_other_pairs_Å": {"Ti–Ti": 2.94}, "lowest_mixture_of_other_formulas": [{"formula": "Ti8N9", "space_group": "P-1", "share_of_atoms": 0.637, "formation_energy_eV_per_atom": -1.872, "structure_is_from": "our own calculations"}, {"formula": "TiO2", "space_group": "I4_1/amd", "share_of_atoms": 0.3, "formation_energy_eV_per_atom": -3.326, "structure_is_from": "the Materials Project"}, {"formula": "N2", "space_group": "Pa-3", "share_of_atoms": 0.062, "formation_energy_eV_per_atom": -0.016, "structure_is_from": "the Materials Project"}], "energy_above_that_mixture_meV_per_atom": 61}, "structure": {"cell": {"a": 8.162, "b": 8.162, "c": 8.163, "alpha": 109.38, "beta": 109.54, "gamma": 109.39}, "sites": [["Ti", "1a", 0, 0, 0], ["Ti", "1a", 0.0048, 0.5053, 0.5223], ["Ti", "1a", 0.0459, 0.2612, 0.8153], ["Ti", "1a", 0.2109, 0.4653, 0.2631], ["Ti", "1a", 0.2533, 0.7122, 0.9797], ["Ti", "1a", 0.2744, 0.2334, 0.486], ["Ti", "1a", 0.3035, 0.0586, 0.7726], ["Ti", "1a", 0.4696, 0.7589, 0.7306], ["Ti", "1a", 0.5138, 0.0252, 0.533], ["Ti", "1a", 0.5182, 0.5325, 0.0354], ["Ti", "1a", 0.5636, 0.2737, 0.3098], ["Ti", "1a", 0.7197, 0.976, 0.2729], ["Ti", "1a", 0.7496, 0.2971, 0.0549], ["Ti", "1a", 0.7665, 0.8131, 0.5611], ["Ti", "1a", 0.8014, 0.5552, 0.7632], ["Ti", "1a", 0.9817, 0.777, 0.2363], ["O", "1a", 0.0209, 0.5646, 0.2904], ["O", "1a", 0.2355, 0.7911, 0.7516], ["O", "1a", 0.2787, 0.2888, 0.745], ["O", "1a", 0.2841, 0.2499, 0.2481], ["O", "1a", 0.4651, 0.9779, 0.2459], ["O", "1a", 0.4681, 0.7416, 0.4686], ["O", "1a", 0.7379, 0.5038, 0.9726], ["O", "1a", 0.9722, 0.0262, 0.2552], ["N", "1a", 0.0054, 0.4684, 0.7447], ["N", "1a", 0.052, 0.0045, 0.7851], ["N", "1a", 0.0622, 0.7906, 0.0337], ["N", "1a", 0.2354, 0.9663, 0.4796], ["N", "1a", 0.2496, 0.4776, 0.5295], ["N", "1a", 0.289, 0.5265, 0.0744], ["N", "1a", 0.4988, 0.2784, 0.0591], ["N", "1a", 0.5166, 0.7489, 0.9794], ["N", "1a", 0.5486, 0.2908, 0.5711], ["N", "1a", 0.5613, 0.0549, 0.7946], ["N", "1a", 0.736, 0.7817, 0.7929], ["N", "1a", 0.7498, 0.7421, 0.2931], ["N", "1a", 0.7765, 0.553, 0.5081], ["N", "1a", 0.7836, 0.0637, 0.558], ["N", "1a", 0.789, 0.2416, 0.2859], ["N", "1a", 0.9657, 0.2423, 0.0126]], "relaxed_in": "r²SCAN", "before_relaxation": {"source": "a calculated one from the Materials Project", "space_group": "P1", "cell": {"a": 8.219, "b": 8.219, "c": 8.22, "alpha": 109.42, "beta": 109.52, "gamma": 109.37}, "sites": [["Ti", "1a", 0, 0, 0], ["Ti", "1a", 0.0039, 0.5049, 0.5227], ["Ti", "1a", 0.0463, 0.2609, 0.8165], ["Ti", "1a", 0.2093, 0.4642, 0.2633], ["Ti", "1a", 0.2523, 0.7109, 0.9788], ["Ti", "1a", 0.2737, 0.2326, 0.4855], ["Ti", "1a", 0.3046, 0.0595, 0.7735], ["Ti", "1a", 0.4682, 0.7585, 0.7301], ["Ti", "1a", 0.5132, 0.0253, 0.5331], ["Ti", "1a", 0.5173, 0.5325, 0.0356], ["Ti", "1a", 0.5644, 0.2736, 0.3113], ["Ti", "1a", 0.7188, 0.9748, 0.2741], ["Ti", "1a", 0.7491, 0.2974, 0.0562], ["Ti", "1a", 0.7659, 0.8135, 0.5625], ["Ti", "1a", 0.8018, 0.5559, 0.7639], ["Ti", "1a", 0.9805, 0.7771, 0.2361], ["O", "1a", 0.0203, 0.5645, 0.2914], ["O", "1a", 0.2356, 0.7914, 0.7533], ["O", "1a", 0.2783, 0.2889, 0.7454], ["O", "1a", 0.2843, 0.2501, 0.2488], ["O", "1a", 0.4644, 0.9771, 0.2462], ["O", "1a", 0.4679, 0.7401, 0.4688], ["O", "1a", 0.7381, 0.5039, 0.973], ["O", "1a", 0.9721, 0.0262, 0.2566], ["N", "1a", 0.0042, 0.4669, 0.7447], ["N", "1a", 0.0526, 0.0042, 0.7858], ["N", "1a", 0.0628, 0.7908, 0.0341], ["N", "1a", 0.2353, 0.9655, 0.4797], ["N", "1a", 0.2484, 0.4767, 0.5301], ["N", "1a", 0.2884, 0.5261, 0.0753], ["N", "1a", 0.4988, 0.2784, 0.0602], ["N", "1a", 0.5168, 0.7481, 0.9794], ["N", "1a", 0.5491, 0.291, 0.5721], ["N", "1a", 0.5619, 0.0551, 0.7953], ["N", "1a", 0.7357, 0.782, 0.7943], ["N", "1a", 0.7492, 0.7411, 0.2943], ["N", "1a", 0.7766, 0.5538, 0.5087], ["N", "1a", 0.7838, 0.0642, 0.5594], ["N", "1a", 0.7891, 0.2409, 0.2871], ["N", "1a", 0.9642, 0.241, 0.0126]]}}, "notes_on_the_results": {"notes": ["Through its 1 to 3 O and 3 to 5 N, each Ti shares edges with 6 Ti, and corners with 6 Ti (Ti–N/O–Ti 123 to 131°).", "The TiO₂ in the mixture lies 14 meV per atom below its usual form, which is in space group P4_2/mnm (COD 9001681).", "No lower state came from starting with parallel or opposed spins.", "The band gap is direct, at Γ."]}, "run_times": {"relaxation_and_ground_state": ["The learned potential PET-MAD, first guess at the structure, which DFT may not use (40 atoms): 16 s on 4 vCPUs (AMD EPYC).", "r²SCAN single point, 4 runs (40 atoms): from 11 s (3×3×3 k-mesh, light settings) to 34 s (96 k-points) on 16 vCPUs (AMD EPYC), summing to 88 s.", "r²SCAN relaxation (40 atoms, 3×3×3 k-mesh, 6 steps): 30 s on 16 vCPUs (AMD EPYC).", "r²SCAN single point with band energies, 2 runs (40 atoms, 3×3×3 k-mesh): 16 s (bands at 8 k-points) and 40 s (bands at 126 k-points) on 16 vCPUs (AMD EPYC).", "Together these used 47 vCPU-minutes."]}}